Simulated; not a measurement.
{"formula": "CaGa2S4", "space_group": "Fddd", "property": "point defect", "of": {"defect": "N on S's site", "site": ["S", "32h", 0.0008, 0.3439, 0.4986]}, "method": {"name": "r²SCAN supercell at one k-point, searched from several starting structures in PBEsol, corrected for its size, and set against HSE06's band edges", "program": "VASP 6.6.1, with our DFT code for the band edges and the permittivity, and pydefect 0.10.1 for the correction", "known_error": "Twenty-four acceptors' levels were 0.26 eV from measured ones on average, and mostly too deep; formation energies were 0.5 eV off for Schottky and Frenkel pairs, nearly all in halides, and a like calculation of neutral oxygen vacancies was 0.8 eV off."}, "notes": ["The remaining notes are on the crystal's structure and ground state.", "The gap in r²SCAN is typically 20 to 30% too narrow, by our tests."], "caution": "Some of these results are doubtful; see the notes after them.", "structure": {"origin_choice": 2, "cell": {"a": 12.15, "b": 20.129, "c": 20.23}, "sites": [["Ca", "8a", 0.125, 0.125, 0.125], ["Ca", "8b", 0.125, 0.125, 0.625], ["Ca", "16g", 0.125, 0.125, 0.3728], ["Ga", "32h", 0.0861, 0.3043, 0.2498], ["Ga", "32h", 0.1243, 0.2617, 0.7507], ["S", "32h", 0.0008, 0.3439, 0.4986], ["S", "32h", 0.0015, 0.2502, 0.6653], ["S", "32h", 0.0014, 0.0002, 0.9147], ["S", "32h", 0.0158, 0.0814, 0.7512]], "relaxed_in": "r²SCAN", "starting_structure": "a calculated one from the Materials Project"}, "values": {"host_band_gap_eV": 3.95, "stable_charges": [0, -1], "transition_levels": [{"charges": "0/-1", "above_valence_band_eV": 0.91, "below_conduction_band_eV": 3.04}], "formation_energy_with_fermi_level_at_valence_band_top_eV": {"+1": 3.91, "0": 2.95, "-1": 3.86}, "formation_energy_with_fermi_level_in_mid_gap_eV": 1.89, "growth_for_these_energies": {"favours_the_defect": "most", "chemical_potentials_from_elements_at_0_K_eV": {"N": -1.03, "S": -1.2}, "in_equilibrium_with": ["N₂ gas at 1000 K and 1 bar", "solid CaS from the Materials Project", "solid GaS from the Materials Project"]}, "unpaired_electrons": {"0": 1, "-1": 0}, "capture_of_a_carrier": {"charge_before": 0, "captures": "electron", "zero_phonon_line_eV": 3.04, "relaxation_energy_eV": 1.02, "mean_phonon_energy_meV": 26, "huang_rhys_factor": 39.5, "classical_barrier_to_nonradiative_capture_eV": 0.99, "emission_peak_if_radiative_eV": 2.01, "emission_width_at_300_K_eV": 0.56}}, "ground_state": {"method": "r²SCAN", "program": "our DFT code", "energy_above_hull_meV_per_atom": 0, "magnetic_order": "none"}, "notes_on_the_results": {"notes": ["Charges from +1 to −1 were calculated, in a supercell of 56 atoms whose images lie 11.8 Å apart. There, at one mean-value k-point, away from Γ, VASP relaxed ten defect structures with PBEsol, and then, with r²SCAN, the best at each charge that the defect held. A relaxation stops, often at its first step in the second functional, once it is predicted to gain under 4 meV more in the first or 8 meV in the second, and that gain is counted. One that runs out of steps may have up to 50 meV left. The size correction (after Kumagai and Oba) uses a static permittivity of 8.9 to 11.3 by axis. Of three sites it is on the one that is lowest at a charge of −1, by 0.10 and 0.44 eV in PBEsol. Its other charges were started only there, and on another site its levels may differ. Of the four sites that S has, only three were calculated.", "Aligned by the mean electrostatic potential, HSE06's valence-band top lies 0.39 eV below r²SCAN's, and its conduction-band bottom 0.34 eV above r²SCAN's, whose gap is 3.22 eV with the supercell's settings. Unless it is said below, a deep level stays put while those edges move, so its depth changes by that edge's shift.", "At a charge of −1, it has 2 Ga at 1.89 Å and 2 Ca at 2.49 Å, where S had 2 Ga at 2.25 to 2.30 Å and 2 Ca at 3.00 Å. At a charge of 0, with one unpaired electron and 80% of the atoms' spin on one N, it has 2 Ga at 1.92 Å and 2 Ca at 3.12 Å, where S had 2 Ga at 2.25 to 2.30 Å and 2 Ca at 3.00 Å, and lies 0.3 Å off the site.", "At a charge of 0 the defect can capture an electron from the conduction-band bottom, which frees 3.04 eV. The atoms then move, by 5.6 amu^½ Å in mass-weighted distance, and give 1.02 eV to phonons, so the emission peaks at 2.01 eV. Of that relaxation, 0.20 eV is the correction for the cell's size, mostly for the ions' polarisation beyond it. The motion and its forces are only those within the cell. By the forces that set off that motion, the phonons' mean energy is 26 meV, and so the Huang–Rhys factor is 40. That makes the band 0.38 eV wide at half its height in the cold, and 0.56 eV at 300 K. The two states' parabolas cross 0.99 eV up, which is the classical barrier to capture without light. Any error in HSE06's gap passes into these energies. Stiff modes rule the phonons' mean energy, so the Huang–Rhys factor is a lower bound. The electron is taken from its band's edge, though by this method it first traps itself in this crystal, by perhaps 0.17 eV, which would lower the zero-phonon line by as much. In our tests in GaN, this method's emission peaks were 0.15 to 0.9 eV too low.", "N₂ is taken as no richer than at 1000 K and 1 bar, and all else is at 0 K. With the Fermi level less than 0.09 eV below the conduction-band bottom its energy is below zero, so it would form until it had pushed the Fermi level back.", "At a charge of +1, where it isn't stable, the last carriers may be the band's own, which only so small a cell holds near the defect. Only the nearest neighbours are listed, so longer bonds may be left out. HSE06 often makes so wide a gap too narrow, by a few tenths of an eV or, in the widest, by over 2 eV, so levels may lie further from one edge or both than is given, and one just inside the true gap may be missed. The edges' error also passes into the formation energies of charged states, and of those with a shallow or localised carrier."]}, "run_times": {"this_property": ["Our DFT code, r²SCAN single point (56 atoms, 2×2×2 k-mesh): 32 s on 4 vCPUs (AMD EPYC).", "Our DFT code, HSE06 single point with band energies (56 atoms, 4 k-points, bands at 4 k-points): 9.2 min on 32 vCPUs (AMD EPYC).", "Our DFT code, r²SCAN single point with band energies (56 atoms, 3×3×3 k-mesh, bands at 4 k-points): 23 s on 16 vCPUs (AMD EPYC).", "Our DFT code, r²SCAN DFPT Γ-point phonons, permittivity and Born charges with their ground state (56 atoms, 2×2×2 k-mesh, further k-points of its own for the field's response): 4.0 min on 16 vCPUs (AMD EPYC).", "pydefect, finite-size charge corrections, 12 runs: 2 to 3 s each on 4 vCPUs, summing to 27 s.", "Its runs, timed or not, include those on the perfect crystal, and any on an element, but not those behind its hull of competing phases."]}}